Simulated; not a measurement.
{"formula": "LaRh2SnAs", "space_group": "P4/nmm", "property": "electric field gradients and quadrupole couplings", "method": {"name": "r²SCAN", "program": "dft", "known_error": "In our tests on 74 crystals, 83 quadrupole couplings of various elements lay typically 10% from the measured ones, and within 25% four times in five, though small ones can be far off."}, "notes": ["The gradients are for atoms at rest. Vzz is the tensor's principal value of largest size. A coupling is the size of eQVzz/h, for the isotope's tabulated quadrupole moment Q (Stone, IAEA, INDC(NDS)-0833, 2021). A site's number counts its element's sites in the structure's order.", "Spin–orbit coupling is left out, which can move the gradients at and beside Sn. In our tests it moved some heavy elements' by next to nothing, and Bi's in Bi₂Se₃ by over half."], "caution": "Some of these results are doubtful; see the notes after them.", "values": {"sites": {"La": {"Vzz_1e21_V_per_m2": -2.69, "asymmetry": 0.0, "isotope": "139La", "quadrupole_coupling_size_MHz": 13.4, "highest_NQR_line_MHz": 2.87}, "Rh1": {"Vzz_1e21_V_per_m2": -1.21, "asymmetry": 0.0}, "Rh2": {"Vzz_1e21_V_per_m2": -4.19, "asymmetry": 0.0}, "Sn": {"Vzz_1e21_V_per_m2": -3.69, "asymmetry": 0.0}, "As": {"Vzz_1e21_V_per_m2": -7.68, "asymmetry": 0.0, "Vzz_axis": "along c", "isotope": "75As", "quadrupole_coupling_size_MHz": 57.7, "highest_NQR_line_MHz": 28.9}}}, "structure": {"origin_choice": 2, "cell": {"a": 4.508, "c": 10.052}, "sites": [["La", "2c", 0.25, 0.25, 0.27], ["Rh", "2a", 0.75, 0.25, 0], ["Rh", "2c", 0.25, 0.25, 0.6002], ["Sn", "2c", 0.25, 0.25, 0.8647], ["As", "2b", 0.75, 0.25, 0.5]], "relaxed_in": "r²SCAN", "starting_structure": "a calculated one from the Open Quantum Materials Database"}, "ground_state": {"method": "r²SCAN", "program": "dft", "energy_above_hull_meV_per_atom": 36, "magnetic_order": "none"}, "notes_on_the_results": {"notes": ["By Löwdin's projections, As's p orbital along the axis of Vzz holds 1.28 electrons, and the two across it 1.13 each on average. These counts move charge from anions to cations, so they compare only between sites with like neighbours, and to about 0.03 electron. In our tests an imbalance of under 0.2 electron followed the gradient poorly.", "At La, Rh1, Rh2 and Sn, a coarser mesh of k-points may change the gradient by up to a quarter, or by 0.04 × 10²¹ V/m² where it is small."]}, "run_times": {"this_property": ["r²SCAN single point with electric field gradients, 2 runs (10 atoms): 12 s (968 k-points) and 27 s (1,960 k-points) on 16 vCPUs (AMD EPYC).", "r²SCAN single point (10 atoms, 432 k-points): 30 s on 4 vCPUs (AMD EPYC).", "Together these used 12 vCPU-minutes."]}}